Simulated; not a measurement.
{"formula": "ZnAlPSe", "space_group": "R3m", "property": "point defect", "of": {"defect": "Si on Al's site"}, "method": {"name": "HSE06 supercell at one k-point, with the atoms held where r²SCAN left them after a search in PBEsol, and corrected for its size", "program": "VASP 6.6.1, with our DFT code for the band gap and the permittivities, and pydefect 0.10.1 for the correction"}, "notes": ["Charges from +1 to −1 were calculated, in a supercell of 48 atoms whose images lie 10.4 Å apart. There, at one mean-value k-point, away from Γ, VASP relaxed 13 defect structures with PBEsol, and then, with r²SCAN, the best at each charge that the defect held. A relaxation stops, often at its first step in the second functional, once it is predicted to gain under 4 meV more in the first or 8 meV in the second, and that gain is counted. One that runs out of steps may have up to 50 meV left. The size correction (after Kumagai and Oba) uses a static permittivity of 9.4 to 9.6 by axis.", "Only the nearest neighbours are listed, so longer bonds may be left out.", "The remaining notes are on the crystal's structure and ground state.", "The gap in r²SCAN is typically 20 to 30% too narrow, by our tests."], "caution": "Some of these results are doubtful; see the notes after them.", "structure": {"cell": {"a": 3.924, "c": 19.337}, "sites": [["Zn", "3a", 0, 0, 0], ["Al", "3a", 0, 0, 0.4908], ["P", "3a", 0, 0, 0.1207], ["Se", "3a", 0, 0, 0.617]], "relaxed_in": "r²SCAN", "starting_structure": "a calculated one, made by putting other elements into a structure from the Materials Project or the Crystallography Open Database and relaxing it with the learned potential PET-OMat"}, "values": {"host_band_gap_eV": 2.91, "stable_charges": null, "transition_levels": [{"charges": "+1/-1", "above_valence_band_eV": null, "below_conduction_band_eV": null}]}, "ground_state": {"method": "r²SCAN", "program": "our DFT code", "energy_above_hull_meV_per_atom": 9, "magnetic_order": "none"}, "notes_on_the_results": {"notes": ["VASP then ran HSE06 on four of the defect's structures and on the perfect cell, with the atoms held. Those are the states that were stable in r²SCAN or might become so, and the hybrid hasn't tested any other charge. The valence-band top is the perfect cell's highest level, moved by r²SCAN's step from its k-point to the true top, and the gap of 2.9 eV is HSE06's by our DFT code.", "As the Fermi level rises through the gap, the defect's charge seems to go from +1 to −1. (+1/−1) isn't settled: at a charge of 0, the study in r²SCAN, with self-interaction taken out, traps its electron, and the hybrid binds it less than that study does, and by under 0.6 eV if at all, on a structure from that study. Whatever that state's energy, the charges +1 and −1 cross 2.57 eV above the valence-band top and 0.34 eV below the conduction-band bottom, so the donor level is at least that deep. The charge of −1 may not be stable at all, since the state at a charge of 0 may lie lower.", "Counting from the valence-band top, the study from r²SCAN's energies, in the same gap, has (+1/0) at 2.44 eV; (0/−1) at 2.61 eV. That study's energy at a charge of 0 isn't plain r²SCAN's, whose self-interaction tends to spread a carrier. The trapped electron's energy is taken from its orbital, as calculated in the same structure without that carrier. Not all of that study's levels are settled.", "At a charge of +1, it has 3 P at 2.29 Å and 1 Se at 2.37 Å, where Al had 3 P at 2.37 Å and 1 Se at 2.44 Å. At a charge of −1, it has 3 P at 2.34 Å, where Al had 3 P at 2.37 Å and 1 Se at 2.44 Å (of which 1 Se is now 3.59 Å away), and lies 1.2 Å off the site.", "With self-interaction taken out, the study in r²SCAN traps an electron 0.47 eV from the conduction-band bottom, at a charge of 0. Methods can differ by half an eV or more on such a carrier, even on one structure.", "These further numbers aren't settled. A state at a charge of 0 isn't counted, since a carrier is bound less than in r²SCAN with its self-interaction taken out. If it is counted, then by HSE06's own states, at +1, 0 and −1, the metastable (+1/0) lies 0.18 eV below the conduction-band bottom. At a charge of 0 another structure lies 0.08 eV lower, but there a carrier has a wide orbital, which in so small a cell gains too much by exchange with itself.", "HSE06 often makes so wide a gap too narrow, by a few tenths of an eV or, in the widest, by over 2 eV, so levels may lie further from one edge or both than is given, and one just inside the true gap may be missed."], "on_the_method": {"known_error": "Twenty donors' levels were 0.13 eV from measured ones on average, but the eight deeper than 0.1 eV were 0.3 off and the worst 1.2."}}, "run_times": {"this_property": ["Our DFT code, r²SCAN single point (4 atoms, 108 k-points): 4 s on 4 vCPUs (Intel Xeon 6975P-C).", "Our DFT code, HSE06 single point (4 atoms, 108 k-points): 13 s on 16 vCPUs (AMD EPYC).", "Our DFT code, r²SCAN single point with band energies (4 atoms, 256 k-points, bands at 4 k-points): 7 s on 4 vCPUs (AMD EPYC).", "Our DFT code, r²SCAN DFPT Γ-point phonons, permittivity and Born charges with their ground state (4 atoms, 196 k-points, further k-points of its own for the field's response): 34 s on 4 vCPUs (AMD EPYC).", "pydefect, finite-size charge corrections, 17 runs: 2 to 3 s each on 4 vCPUs (AMD EPYC), summing to 39 s.", "Its runs, timed or not, include those on the perfect crystal, and the semilocal search for the defect's structures."]}}